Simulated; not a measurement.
{"formula": "TaNbCTe2", "space_group": "P3m1", "property": "one free layer's structure and bands, and the energy to peel it off the crystal", "method": {"name": "r²SCAN+rVV10", "program": "dft", "known_error": "In our tests its exfoliation energies lay within the wide scatter of measurements for three crystals and 35% under the one measurement for a fourth, and of gapless layers only graphene has been compared, whose work function it put 0.3 eV too low."}, "notes": ["The layer is polar, so its work functions are for its lower face and then its upper one, by the heights in its structure.", "The layer's values leave out spin–orbit coupling.", "The shortest contact between the crystal's layers is Te–Te.", "The layer was relaxed with about 14 Å of vacuum between its images, keeping its symmetry, and wasn't tested for distortions or unstable vibrations. Its cell is converged to about 0.3% by its stress, with any steps made between relaxations in fixed cells.", "The space group and the ground state are the bulk crystal's, as are the sizes of the errors in the later notes, though their warnings about the method hold for the layer too."], "caution": "Some of these results are doubtful; see the notes after them.", "structure": {"free_layer": {"layer_group_in_its_standard_setting": "p3m1", "cell": {"a": 3.419, "b": 3.419, "gamma": 120.0}, "columns": ["element", "x", "y", "height_Å"], "atoms": [["Ta", 0.3333, 0.6667, -1.11], ["Nb", 0.0, 0.0, 1.1], ["C", 0.6667, 0.3333, -0.044], ["Te", 0.0, 0.0, -3.121], ["Te", 0.3333, 0.6667, 3.121]], "relaxed_in": "r²SCAN+rVV10"}, "bulk_crystal": {"cell": {"a": 3.419, "c": 9.775}, "sites": [["Ta", "1a", 0, 0, 0], ["Nb", "1b", "1/3", "2/3", 0.2261], ["C", "1c", "2/3", "1/3", 0.1091], ["Te", "1a", 0, 0, 0.4326], ["Te", "1b", "1/3", "2/3", 0.7943]], "relaxed_in": "r²SCAN+rVV10", "starting_structure": "a calculated one from the Open Quantum Materials Database"}}, "values": {"exfoliation_energy_meV_per_Å2": 26.4, "exfoliation_energy_meV_per_atom": 53, "layer_band_gap_eV": 0.0, "layer_states_at_fermi_level_per_eV_per_atom": 0.21, "layer_band_overlap_eV": 0.29, "layer_work_function_eV": [4.43, 4.55], "layer_step_in_vacuum_level_eV": 0.11, "layer_magnetic_order": "none", "layer_thickness_between_outermost_nuclei_Å": 6.24, "layer_strain_when_freed_percent": 0.0, "layer_spacing_in_the_crystal_Å": 9.78, "shortest_contact_between_layers_Å": 4.05}, "ground_state": {"method": "r²SCAN+rVV10", "program": "dft", "energy_above_hull_meV_per_atom": 25, "magnetic_order": "none"}, "notes_on_the_results": {"notes": ["The layer's bands overlap only slightly, and the method makes gaps too narrow, so the real layer may have one."]}, "run_times": {"this_property": ["r²SCAN+rVV10 single point, 8 runs (5 atoms): from 13 s (256 k-points, cell with vacuum) to 49 s (1,792 k-points) on 4 vCPUs (AMD EPYC), summing to 3.5 min.", "r²SCAN+rVV10 single point (5 atoms, 1,792 k-points): 23 s on 16 vCPUs (AMD EPYC).", "r²SCAN+rVV10 relaxation in a fixed cell, 2 runs (5 atoms, 256 k-points, cell with vacuum): 8 s (4 steps) and 8 s (5 steps) on 16 vCPUs (AMD EPYC).", "r²SCAN+rVV10 single point with band energies, 2 runs (5 atoms, 256 k-points, cell with vacuum): 10 s (bands at 168 k-points) and 12 s (bands at 350 k-points) on 16 vCPUs (AMD EPYC).", "r²SCAN+rVV10 single point with band energies (5 atoms, 256 k-points, bands at 26 k-points, cell with vacuum): 17 s on 4 vCPUs (AMD EPYC).", "Together these used 31 vCPU-minutes."]}}